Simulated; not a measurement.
{"formula": "Er2FeGa8", "space_group": "P4/mmm", "property": "altermagnetism and spin splitting", "method": {"name": "r²SCAN", "program": "our DFT code", "known_error": "Its classing of a given order agreed with a second analysis for all 137 antiferromagnets in our tests, so it is as sure as the calculated order and structure."}, "notes": ["In the calculated order, spins are opposed in all of the Fe–Fe pairs at 4.19 Å and in none at 5.93 Å. The real crystal's pattern can be another.", "The class leaves out the moments of the 4f electrons that are held in the core, and so holds only while those have no order of their own.", "The remaining notes are on the crystal's structure and ground state.", "Er is calculated as trivalent, with its 4f electrons held in the core, so their moment and levels are left out. Its PAW file is pslibrary's, regenerated with an added f projector that was set by agreement with VASP.", "r²SCAN puts the magnetic metals Cr, Fe and Co too low in energy beside many of their compounds, so one that has been made can seem unstable, most of all where that element is among its competing phases.", "r²SCAN can give a metal moments that are too large, or that the real one lacks, and can choose the wrong order."], "values": {"is_altermagnet_without_4f_moments": false, "largest_spin_moment_within_a_sphere_without_4f_moments_μB": 2.0}, "structure": {"cell": {"a": 4.19, "c": 11.026}, "sites": [["Er", "2g", 0, 0, 0.3081], ["Fe", "1a", 0, 0, 0], ["Ga", "2e", 0, 0.5, 0.5], ["Ga", "2h", 0.5, 0.5, 0.3065], ["Ga", "4i", 0, 0.5, 0.1183]], "relaxed_in": "r²SCAN", "starting_structure": "a calculated one from the Materials Project"}, "ground_state": {"method": "r²SCAN", "program": "our DFT code", "energy_above_hull_meV_per_atom": 10, "magnetic_order_without_4f_moments": "antiferromagnetic"}, "notes_on_the_results": {"notes": ["It isn't an altermagnet, since a translation takes one spin's atoms to the other's, which makes the two spins' bands the same at every k-point. None of the orders that were searched is one."]}}